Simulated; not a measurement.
{"formula": "YAuAl", "space_group": "Pnma", "property": "optical response and colour of a metal", "method": {"name": "r²SCAN", "program": "dft", "known_error": "In our tests on 21 metals, its reflectance near 633 nm missed the measured one by 4 percentage points in the median, but by 19 to 28 in copper, TiN and AuAl₂, and in an earlier test by 38 in VN."}, "notes": ["The spectrum is that of independent particles, without local fields or spin–orbit coupling. The free electrons' damping isn't calculated, but taken as 0.1 eV. The transitions between bands are smeared by 0.1 eV, and their lifetimes, which would smooth peaks and dips, are left out.", "A reflectance is a flat surface's at normal incidence, and the colour is that of its mirror reflection in daylight. They and ε are means over polarisations. The film is free-standing and has that mean ε, and the sunlight is AM1.5G. The sphere is far smaller than the wavelength, and a value for a range is a mean over photon energy.", "r²SCAN puts the filled d bands of Au too high, so any transitions from them begin too low, in a true metal by some tenths of an eV.", "The lowest plasmon is taken as the first energy at which ε₁ rises through zero with an ε₂ under 2, or under 5 if that zero is sharp. The strongest peak of energy loss can lie far higher. Over 8 eV ε₁ often grazes zero, so the plasmon can be many eV wide, and another zero could have counted. Its energy hasn't been tested against measurement."], "caution": "The crystal's structure or ground state is in some doubt; see the notes after the results.", "values": {"unscreened_plasma_energy_of_free_electrons_eV": 3.62, "least_unscreened_plasma_energy_over_polarisations_eV": 2.89, "polarisation_of_plasmon_and_onset": "along b", "lowest_plasmon_eV": 13.49, "interband_onset_eV": null, "reflectance_percent": {"450 nm": 45, "550 nm": 51, "633 nm": 57, "650 nm": 58}, "permittivity_at_633_nm": {"ε1": -4.0, "ε2": 17}, "interband_ε2": {"0.5 eV": 46, "0.75 eV": 35, "1 eV": 33, "1.25 eV": 27, "1.5 eV": 21, "2 eV": 16, "3 eV": 9.1, "5 eV": 8.3}, "plasmonic_quality_−ε1/ε2_at_633_nm": 0.24, "colour_CIELAB": {"L*": 77, "a*": 3, "b*": 7, "C*": 7}, "sunlight_absorbed_by_an_opaque_piece_percent": 43, "daylight_through_a_10_nm_film_percent": 32, "width_of_hyperbolic_range_eV": 0.0, "absorption_of_a_small_sphere_in_water_um2_per_um3": {"400 to 700 nm": 22, "700 to 1350 nm": 6.0}, "mean_interband_ε2_from_800_to_2500_nm": 31}, "structure": {"cell": {"a": 7.199, "b": 4.458, "c": 7.757}, "sites": [["Y", "4c", 0.0072, 0.25, 0.2005], ["Au", "4c", 0.2886, 0.25, 0.9079], ["Al", "4c", 0.1769, 0.25, 0.5798]], "relaxed_in": "r²SCAN", "starting_structure": "a calculated one from the Materials Project"}, "ground_state": {"method": "r²SCAN", "program": "dft", "energy_above_hull_meV_per_atom": 0, "magnetic_order": "none"}, "notes_on_the_results": {"notes": ["The free electrons' plasma energy is 3.62 eV (2.9 along a, 4.5 along b and 3.2 along c). The plasmon is given for light polarised along b, where the crystal conducts best. That polarisation's ε₁ first rises through zero at 2.17 eV, but with an ε₂ of 7.9 that is too damped to count as a plasmon. The lowest zero that is sharp, or has little loss, is the plasmon at 13.49 eV.", "Up to 8 eV, the mean ε₂ of the transitions between bands has a local peak of 9.2 at 4.4 eV. For light polarised along b, the ε₂ of the transitions between bands is already over 1 at 0.3 eV, the lowest energy that is looked at, so no onset is given. A clear window, in which it stays under 1 just above the plasmon, is looked for only where the plasmon lies under 5 eV.", "At 633 nm, by axis, ε is −8.4 + 14i along a, −3.4 + 9.6i along b and −0.34 + 26i along c. Depending on the polarisation, it reflects 63% along a, 51% along b and 58% along c, a contrast of 12 points.", "The absorption of a small sphere of it in water has no strong, clear peak between 0.5 and 5 eV, but rises to 57 μm² per μm³ by 5 eV. The sphere's plasmon needs ε₁ near −3.5 and a small ε₂.", "From 2.17 eV to 3.71 eV, ε₁ is negative for one polarisation and positive for another, and that is the widest of several such stretches. But to count as hyperbolic it has to be larger in size than ε₂ in both, and no such range is 0.05 eV wide. Within that stretch it comes nearest at 2.53 eV, where ε is −1.1 + 7.6i along a, 4.4 + 8.9i along b and −7.4 + 15i along c.", "The remaining notes are on the crystal's structure and ground state.", "Learned potentials relaxed some other structures of this formula and put them higher, and DFT didn't calculate them, so one may still be lower."]}, "run_times": {"this_property": ["r²SCAN single point with independent-particle optics (12 atoms, 224 k-points, 92 empty bands): 26 min on 4 vCPUs (AMD EPYC)."]}}